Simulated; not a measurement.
{"film": "NiSi2", "face": "NiSi₂(111)", "precursor": "Ni(CH2CHCH2)Cp", "co_reactants": ["SiH3Cl"], "abbreviations": {"CpH": "cyclopentadiene, C5H6", "Cp": "cyclopentadienyl, C5H5"}, "about": "A calculated cycle of thermal atomic layer deposition (ALD), in growth on one face of the film itself, so it says nothing of nucleation on another material. Its values are calculated, and use a measurement only where they say so. The precursor and the process may never have been tried, and volatility wasn't calculated. * marks an adsorbed species, (g) a gas and (s) a solid. Formulas show which atoms are joined, and no multiple bonds.", "caveat": "In rev-vdW-DF2's tests of this slab with Cl, CO and an adatom, a finer k-mesh than the energies' moved an energy of adsorption by up to 0.02 eV (2.5%), a wider cell (where the site was the same) by 0.009 eV (1.1%), and more held layers by 0.01 eV (1.2%), where the percentages are of those energies' mean size.", "series": ["Thermal ALD on NiSi₂(111) with SiH3Cl, in which the metal's precursor changes", "Thermal ALD on NiSi₂(111) from Ni(CH2CHCH2)Cp, in which the co-reactant changes", "Thermal ALD from Ni(CH2CHCH2)Cp and SiH3Cl, in which the film or its face changes"], "conditions": "Ni(CH2CHCH2)Cp at 10 Pa for 2 s, then SiH3Cl at 100 Pa for 10 s, each followed by 5 s in vacuum.", "method": {"slab": "The slab was cut from the crystal at rev-vdW-DF2's lattice (a = 5.437 Å), and is 10.9 Å thick, with its lowest 50% of atoms held and Si outermost. In rev-vdW-DF2 it had the lowest surface energy of 18 endings of 9 low-index faces that aren't polar, each in its smallest cell, at chemical potentials midway between those of the film's equilibria with its two neighbouring solids.", "dft": "Plane-wave PAW DFT in our DFT code. Each adsorbed fragment and each step was calculated alone on a slab about 11 to 14 Å wide. Learned potentials proposed poses and paths, and rev-vdW-DF2 gave the structures and the adsorbates' harmonic vibrations. r²SCAN+rVV10, optB88-vdW and RPBE are single points on those. optB88-vdW is close kin to rev-vdW-DF2, so their agreement shows little. RPBE has no dispersion, and can leave a molecule unbound on those structures, which acts as a false barrier to its landing, so its kinetics means little for bulky precursors.", "network": "The steps were listed by rule: the loss of each ligand, the scissions of small fragments, chosen transfers of H and of ligands, and the ways to volatile products. A step outside that list may be faster. A metal complex or silane that any of our cycles doses is taken only in the pose in which it lands, even where a step makes it on the face. Some have a form that is lower by 0.2 to about 2 eV, so such a step can be far too slow. A larger ligand breaks down only by the one or two routes that a rough search with the learned potential PET-MAD found easiest, and takes H in one order. That choice matters: for one Ru precursor, adding other cycles' carbon fragments cut the growth 7 to 600 times, and the precursor's own deposition thousands of times.", "rates": "Harmonic transition-state theory, on the adsorbates' own modes less a saddle's lowest, with those under 50 cm⁻¹ raised to that, and ideal gases with their full entropy. There's no tunnelling, and equivalent paths count once. Diffusion and a molecule's landing in its adsorbed state are assumed to have no barrier. An atom joins or leaves a solid, with no barrier, as a bare adatom. On a flat face a lone one usually lies well above the solid, so the last ligand may leave more easily at a real step or island. A metal atom can also do so with one of the face's O, as at a kink, and in a further run with one halogen. Either can give etching, which may or may not be real. Where DFT's layers of a compound film's own elements, or of Al or Zn, gather into islands, atoms also pass straight between those and the solids, which can speed etching as well as growth, though a step's values are a lone adatom's. Other atoms first have to leave theirs.", "simulation": "Our own mean-field rate equations, with 15 sites a nm² and nothing fitted to measurements, ran from the clean face for up to 100 cycles. Residues can go on building up for thousands, so even a growth that isn't marked as still changing may later fall, or stop. By-products never return, one with a metal, Si or B but no C or H leaves no faster than its vapour pressure in that functional allows (where it isn't also a reactant, and the calculated solids and 100 Pa of O2 can make it up; RPBE's is often many powers of ten above the others', and can give false etching), and the face keeps its structure. In a cycle, residues stay on top and block the face, and a solid that their chemical potentials favour is only noted. The precursor was also run by itself, on the steps that all its cycles on this face share, and once more with its metal's carbides, nitrides, oxides and phosphides free to grow and one atomic layer of the film within reach. Any carbon of its own can also become graphite, with no barrier, in a third such run, and in no other. In those three its own O, and its N except on a nitride, are crowded as its other fragments are. No other solid has a surface of its own, so the model can miss the growth of an oxide that ends a real window. The cycles ended sooner only where they repeated exactly, or were very slow to integrate. Any others are marked as still changing if their deposit varied by over 5% plus 0.005 atoms a nm² in the last 30, unless they swing. A swing's mean can depend on the time steps. The metal and each calculated compound of the film's two elements can grow, with no barrier to nucleation or to mixing, though a bare metal atom reaches a compound only through its pure solid, and one atomic layer of the earlier film can react in each cycle, or in the whole of a reactant's run by itself. Many windows rest on that depth. Si or B that nothing takes up stays adsorbed, so its dose limits itself by assumption. Bare foreign adatoms that are under 1e-20 a site name no solid, unless the face also holds islands of them, or bare carbon chains.", "crowding": "A fragment's binding weakens as in DFT's layers of it, or of one with the same two or more atoms other than H, and steeply beyond the densest, which a small cell can make too sharp for a large ligand. Any other, and NH3, is raised by the layer's spreading pressure times its van der Waals footprint, and if it's volatile by at most its binding. Any attraction in DFT's layers is left out, unless single atoms gather into islands. A gas with a calculated vapour pressure counts as volatile above 1e-4 Pa, a sharp switch that can itself start or stop the growth. Only this cycle's own layers lend their curves, so another cycle on this face may crowd the same fragment differently. A molecule that may lie on top of the layer takes almost no room, so one that evaporates slowly can pile up past a layer. A metal complex's saddle is raised as its reactants are, and any other by the mean of its two sides. There are no hydrogen bonds between unlike species, so NH3 and H2O are hindered too much. In 5678 of our rev-vdW-DF2 calculations of a fragment or a saddle in a layer of another, made after this rule was chosen, the mean rise was 0.52 eV, and 0.80 eV by this rule, whose mean error was 0.50 eV (77% of the rises' mean size). 40% of those layers were of O, CO, Cl or F, and 75% on pure metals. A full layer can jam, since a step's products need their whole size in it, which can give a false lack of growth. Growth can be very sensitive to those sizes: making one residue 7% smaller cut one cycle's a hundredfold, and giving fragments that differ only in H their own sizes, in place of one, moved some onsets by over 200 K, in several functionals alike. The model also assumes that H crowds only H, that bare metal atoms crowd only each other, that a co-reactant's own O, N, halogen, Si, B, Al or Zn species crowd only each other (but for O beside a halide or oxide precursor), and that all the rest crowd each other. In DFT's layers those groups do crowd each other. The assumption stands in for a real layer's defects and for reactions on top of it, so the groups' amounts can add up to more than a real face holds. One further run has a single group. Where a layer was calculated in two cells, and its lone fragment binds more strongly in the wider one than in the narrower, that gain is left out, as is any smaller repulsion."}, "checks_against_measurements": ["This model missed our pass mark against published processes (70% of each outcome right, and temperatures within 50 K, better than guessing their median and 75% in order). So did an earlier version, whose cases guided its changes. It ran at its own doses, on flat faces, and is fitted to no case, but wasn't built blind to any. Growth counted, self-limited or not, at any temperature that the paper tried, unless one foreign solid stayed favoured. The figures are rev-vdW-DF2's. Its new cases are too few for a pass. Of 6 processes that grew the metal, it grew it in 3, but all of those are just old cases with one more dose. In 6 that grew an oxide or a nitride, it grew no metal, but nothing else either. For 7 precursors, its temperatures of decomposition were a mean 219 K from the published ones (42% of the absolute temperature; +162 K with its sign), or 120 K (23%; +40 K) if their carbon can become graphite, against 85 K for guessing their median. Many of the published ones are only upper bounds, and one is disputed. On the old cases, which are no test of the changes, it grew the metal in 19 of the 24 that did (RPBE in 4, and rev-vdW-DF2 in 2 if every adsorbate crowds every other), and wrongly in 3 of the 11 that didn't. It was off by 78 K (16%; +58 K) in 18 lowest reported temperatures of growth, against 47 K for guessing, and by 267 K (50%; +255 K) in 8 of decomposition, or 126 K (24%; +37 K) with graphite, against 86 K. Temperatures outside 50 to 650 °C count as those ends, and without graphite 9 of the 15 precursors didn't decompose below 650 °C. Most of the processes that grew the metal burn the ligands of Ru, Rh or Ir, and none confirms the model's growth from a chloride, or of a silicide or an aluminide.", "Against the tabulated enthalpies of 26 whole reactions of 12 precursors (halides, carbonyls and RuO₄), for each molecule of precursor, the mean absolute error was 1.57 eV (47% of the mean size) in rev-vdW-DF2, 1.59 (47%) in r²SCAN+rVV10, 1.94 (57%) in optB88-vdW and 1.76 (52%) in RPBE. Every one was too far uphill in every method, so the methods' spread doesn't show this error. VASP repeated three of them in all but RPBE, and was a further 0.05 to 0.36 eV uphill (2% to 13% of the error). In rev-vdW-DF2, 93 differences between them of over 0.3 eV (5.1 on average) were 15% off, and 95% had the right sign. So rev-vdW-DF2 missed our pass mark (0.5 eV and 15%). For 3 that burn two precursors' ligands, the mean absolute error was 5.53 eV (8.9% of the mean size) in rev-vdW-DF2, 4.46 (7.1%) in r²SCAN+rVV10, 5.67 (9.1%) in optB88-vdW and 4.88 (7.8%) in RPBE. So rev-vdW-DF2 missed our pass mark (the same).", "Against 15 barriers of small molecules on Ru, Rh, Ir and NiAl, derived from measurements (three are those of functionals that match molecular beams, one of them RPBE), the mean absolute error was 0.41 eV (46% of the mean size) in rev-vdW-DF2, 0.50 (55%) in r²SCAN+rVV10, 0.35 (39%) in optB88-vdW and 0.16 (18%) in RPBE. On average rev-vdW-DF2 put the 7 from the gas 0.56 eV (77%) too low, the 5 splittings on the surface 0.29 eV (31%) too low and the 3 recombinations 0.28 eV (22%) too high. In rev-vdW-DF2, 29 differences between them of over 0.2 eV (0.87 on average) were 58% off, and 86% had the right sign. So rev-vdW-DF2 missed our pass mark (0.2 eV and 25%, with differences under 50% off and 85% right in sign). RPBE met it. Trends between faces are barely tested. No measured case had a halogen, a precursor or a large ligand, or was on Mo or a silicide.", "Against 9 binding energies of H, O and small molecules on Ru, Rh and Ir, derived from measurements, the mean absolute error was 0.33 eV (29% of the mean size) in rev-vdW-DF2, 0.49 (43%) in r²SCAN+rVV10, 0.33 (29%) in optB88-vdW and 0.29 (25%) in RPBE. In rev-vdW-DF2, all of them were too strong. RPBE's error is mostly that of NH₃ and two alkanes, which it binds too weakly or not at all. In rev-vdW-DF2, 7 differences between them of over 0.2 eV (0.61 on average) were 25% off, and 100% had the right sign. So rev-vdW-DF2 missed our pass mark (0.2 eV and 25%, with differences under 50% off and 85% right in sign). Trends between faces are barely tested. No measured case had a halogen, a precursor or a large ligand, or was on Mo or a compound."], "this_network": {"fragments": 86, "steps": {"with a saddle": 121, "with no saddle on their lowest proposed path": 4, "with an estimated top": 3, "dropped, since a fragment of theirs falls apart by itself": 1}, "layers": 15}, "how_steps_are_given": "Each functional's list is the reaction energy and the barrier (electronic, in eV), and log10 of the rate constant per second at 200, 300 and 400 °C. All are for the bare face, and count from reactants that lie apart, so crowding changes them. A rate is the constant times each reactant's coverage, and a landing's is for one site at its dose's pressure. The bonds and the prefactor are rev-vdW-DF2's, and the prefactor goes with the electronic barrier at 300 °C. The lists of fastest steps rank only scissions, chosen transfers and desorption, and not additions or most other reverse steps, which may be faster.", "cycle": {"simulation": "rev-vdW-DF2's at 375 °C", "outcome": "self-limited growth", "its last cycle's balance for each Ni atom, to two figures, without traces but with side reactions, which an endless supply of gas can make huge": "Ni(CH2CHCH2)Cp(g) + 3.4 SiH3Cl(g) → NiSi2(s) + CpH(g) + 0.68 CH3CHCH2(g) + 0.32 CH2CCH2(g) + 1.4 SiCl2(g) + 4.2 H2(g) + 0.57 HCl(g)", "route": "One closed route along that cycle's net flows, for one unit of NiSi2. Others run beside it, so its net reaction needn't be the balance.", "net": {"reaction": "Ni(CH2CHCH2)Cp(g) + 4 SiH3Cl(g) → NiSi2(s) + CpH(g) + CH3CHCH2(g) + 2 SiCl2(g) + 5 H2(g)", "electronic energy, and free energy at 200, 300 and 400 °C with each gas at 1 bar, in eV": {"rev-vdW-DF2": [0.21, -2.27, -2.75, -3.24], "r²SCAN+rVV10": [0.92, -1.56, -2.05, -2.54], "optB88-vdW": [0.5, -1.98, -2.47, -2.96], "RPBE": [0.51, -1.97, -2.45, -2.94]}, "agreement": "The functionals agree on the sign at 300 °C, where they differ by up to 0.70 eV, or 29% of its mean size.", "by_other_methods": {"about": "Enthalpy at 298 K, partly from measurement. The gases and the solid's free atoms are in each method, in Gaussians, with rev-vdW-DF2's vibrations. The atoms condense by their elements' measured enthalpies of sublimation (CRC Handbook, 2000), and a compound forms from its elements in rev-vdW-DF2. It has no spin–orbit coupling, whose lowering of a heavy atom would put deposition further downhill. No rate or simulation uses it. Against the tabulated enthalpies of 12 reductions of gaseous halides and oxides by H₂, the mean absolute error was 0.46 eV (20% of the mean size) in ωB97M-V, 0.55 (23%) in ωB97M(2) and 0.35 (15%) in CCSD(T). So ωB97M-V missed our pass mark (0.5 eV and 15%). On the 26 reactions by which the slabs' methods were checked, the mean absolute error was 0.72 eV (21% of the mean size) in ωB97M-V, 0.85 (25%) in ωB97M(2) and 0.32 (9.4%) in CCSD(T). On the 3 that burn ligands, the mean absolute error was 1.68 eV (2.7% of the mean size) in ωB97M-V, 1.68 (2.7%) in ωB97M(2) and 0.32 (2.1%) in CCSD(T) (on the 1 that gave a value). No scored case had Rh or Ir. The double hybrid ωB97M(2) can break down on Ni and Co complexes: it gives 4.0 eV for Ni(CO)4 → Ni + 4 CO, over twice CCSD(T)'s 1.9. No scored case had Co.", "enthalpy_at_25_°C_eV": {"CCSD(T)": 0.84, "ωB97M-V": -0.17, "ωB97M(2)": 1.92}}}, "doses": [{"dose": "Ni(CH2CHCH2)Cp", "sum": "Ni(CH2CHCH2)Cp(g) + 2 Si* → NiSi2(s) + cyclo[CCHCHCHCH]* + CH3CHCH2(g)", "steps": [{"step": "Ni(CH2CHCH2)Cp(g) → Ni(CH2CHCH2)(Cp)*", "rev-vdW-DF2": [-1.72, 0.0, 3.8, 3.8, 3.7], "r²SCAN+rVV10": [-1.94, 0.0, 3.8, 3.8, 3.7], "optB88-vdW": [-1.84, 0.0, 3.8, 3.8, 3.7], "RPBE": [-0.45, 0.0, 2.7, 2.0, 1.6]}, {"step": "Ni(CH2CHCH2)(Cp)* → Ni(Cp)* + CH2CHCH2*", "note": "Its top is the highest of several saddles.", "rev-vdW-DF2": [-1.27, 0.31, 10.8, 11.3, 11.7], "r²SCAN+rVV10": [-1.28, 0.43, 9.5, 10.3, 10.8], "optB88-vdW": [-1.19, 0.25, 11.4, 11.8, 12.2], "RPBE": [-1.08, 0.27, 11.2, 11.7, 12.1], "bonds_at_the_saddle": "Ni–C 2.82 Å", "log10_prefactor": 14.0}, {"step": "Ni(Cp)* → Ni* + (Cp)*", "rev-vdW-DF2": [0.28, 0.51, 7.8, 8.8, 9.4], "r²SCAN+rVV10": [0.31, 0.62, 6.7, 7.8, 8.6], "optB88-vdW": [0.23, 0.49, 8.0, 8.9, 9.5], "RPBE": [0.17, 0.51, 7.9, 8.8, 9.4], "bonds_at_the_saddle": "Ni–C 2.39 Å", "log10_prefactor": 13.2}, {"step": "(Cp)* → cyclo[CCHCHCHCH]* + H*", "rev-vdW-DF2": [0.08, 1.33, -0.6, 1.6, 3.2], "r²SCAN+rVV10": [-0.07, 1.25, 0.2, 2.3, 3.7], "optB88-vdW": [0.13, 1.44, -1.8, 0.6, 2.3], "RPBE": [0.25, 1.5, -2.4, 0.1, 1.9], "bonds_at_the_saddle": "C–H 1.75 Å", "log10_prefactor": 13.3}, {"step": "CH2CHCH2* + H* → CH3CHCH2*", "rev-vdW-DF2": [-0.15, 0.72, 6.9, 8.2, 9.1], "r²SCAN+rVV10": [-0.06, 0.79, 6.1, 7.6, 8.6], "optB88-vdW": [-0.13, 0.76, 6.4, 7.8, 8.8], "RPBE": [-0.24, 0.59, 8.2, 9.3, 10.0], "bonds_at_the_saddle": "C–H 1.38 Å", "log10_prefactor": 14.5}, {"step": "CH3CHCH2* → CH3CHCH2(g)", "rev-vdW-DF2": [1.07, 1.07, 7.2, 9.0, 10.3], "r²SCAN+rVV10": [1.23, 1.23, 5.4, 7.6, 9.1], "optB88-vdW": [1.1, 1.1, 6.8, 8.7, 10.1], "RPBE": [0.33, 0.33, 13.0, 13.1, 13.1], "log10_prefactor": 18.4}, {"step": "Ni* → Ni(s)", "reaction_energy_eV": {"rev-vdW-DF2": 0.28, "r²SCAN+rVV10": 0.28, "optB88-vdW": 0.23, "RPBE": 0.4}}, {"step": "1/2 Ni(s) + Si* → 1/2 NiSi2(s)", "times": "2", "reaction_energy_eV": {"rev-vdW-DF2": -0.59, "r²SCAN+rVV10": -0.73, "optB88-vdW": -0.47, "RPBE": -0.49}}]}, {"dose": "SiH3Cl", "sum": "cyclo[CCHCHCHCH]* + 4 SiH3Cl(g) → CpH(g) + 2 SiCl2(g) + 5 H2(g) + 2 Si*", "steps": [{"step": "SiH3Cl(g) → SiH3Cl*", "times": "4", "rev-vdW-DF2": [-0.29, 0.0, 5.0, 5.0, 4.9], "r²SCAN+rVV10": [-0.3, 0.0, 5.0, 5.0, 4.9], "optB88-vdW": [-0.36, 0.0, 5.0, 5.0, 4.9], "RPBE": [0.15, 0.15, 0.9, 1.5, 1.9]}, {"step": "SiH3Cl* → SiH2Cl* + H*", "times": "4", "rev-vdW-DF2": [-0.75, 0.52, 6.8, 7.6, 8.2], "r²SCAN+rVV10": [-0.97, 0.56, 6.4, 7.3, 7.9], "optB88-vdW": [-0.73, 0.57, 6.3, 7.2, 7.9], "RPBE": [-0.64, 0.62, 5.8, 6.8, 7.5], "bonds_at_the_saddle": "Si–H 1.66 Å", "log10_prefactor": 12.2}, {"step": "SiH2Cl* → SiHCl* + H*", "times": "4", "rev-vdW-DF2": [0.07, 0.72, 5.0, 6.2, 7.1], "r²SCAN+rVV10": [0.06, 0.78, 4.3, 5.7, 6.6], "optB88-vdW": [0.09, 0.8, 4.1, 5.5, 6.5], "RPBE": [0.06, 0.77, 4.5, 5.8, 6.8], "bonds_at_the_saddle": "Si–H 1.74 Å", "log10_prefactor": 12.6}, {"step": "SiHCl* → SiCl* + H*", "times": "4", "rev-vdW-DF2": [0.02, 0.39, 9.6, 10.2, 10.6], "r²SCAN+rVV10": [-0.05, 0.36, 9.9, 10.5, 10.9], "optB88-vdW": [0.03, 0.46, 8.8, 9.5, 10.1], "RPBE": [0.03, 0.38, 9.6, 10.2, 10.7], "bonds_at_the_saddle": "Si–H 1.93 Å", "log10_prefactor": 13.6}, {"step": "cyclo[CCHCHCHCH]* + H* → (Cp)*", "rev-vdW-DF2": [-0.08, 1.25, 0.3, 2.6, 4.2], "r²SCAN+rVV10": [0.07, 1.33, -0.5, 1.9, 3.6], "optB88-vdW": [-0.13, 1.31, -0.4, 2.0, 3.7], "RPBE": [-0.25, 1.25, 0.3, 2.5, 4.2], "bonds_at_the_saddle": "C–H 1.75 Å", "log10_prefactor": 13.6}, {"step": "(Cp)* + H* → CpH*", "rev-vdW-DF2": [-0.36, 0.89, 3.7, 5.2, 6.3], "r²SCAN+rVV10": [-0.34, 0.99, 2.6, 4.3, 5.6], "optB88-vdW": [-0.31, 0.96, 2.9, 4.6, 5.8], "RPBE": [-0.25, 0.92, 3.3, 4.9, 6.1], "bonds_at_the_saddle": "C–H 1.33 Å", "log10_prefactor": 13.0}, {"step": "CpH* → CpH(g)", "rev-vdW-DF2": [1.46, 1.46, 3.5, 6.1, 7.8], "r²SCAN+rVV10": [1.65, 1.65, 1.5, 4.4, 6.4], "optB88-vdW": [1.48, 1.48, 3.3, 5.9, 7.7], "RPBE": [0.45, 0.45, 13.0, 13.1, 13.1], "log10_prefactor": 18.9}, {"step": "SiCl* → Cl* + Si*", "times": "2", "rev-vdW-DF2": [-0.56, 0.34, 9.0, 9.7, 10.1], "r²SCAN+rVV10": [-0.58, 0.38, 8.5, 9.2, 9.7], "optB88-vdW": [-0.59, 0.35, 8.9, 9.5, 10.0], "RPBE": [-0.55, 0.43, 8.1, 8.9, 9.4], "bonds_at_the_saddle": "Si–Cl 3.57 Å", "log10_prefactor": 12.6}, {"step": "SiCl* + Cl* → SiCl2*", "times": "2", "rev-vdW-DF2": [0.21, 0.4, 8.0, 8.7, 9.2], "r²SCAN+rVV10": [0.26, 0.48, 7.1, 8.0, 8.6], "optB88-vdW": [0.19, 0.41, 7.8, 8.6, 9.1], "RPBE": [0.19, 0.41, 7.9, 8.6, 9.2], "bonds_at_the_saddle": "Si–Cl 2.41 Å", "log10_prefactor": 12.2}, {"step": "SiCl2* → SiCl2(g)", "times": "2", "rev-vdW-DF2": [1.76, 1.76, -0.9, 2.1, 4.2], "r²SCAN+rVV10": [2.03, 2.03, -3.8, -0.3, 2.2], "optB88-vdW": [1.78, 1.78, -1.1, 1.9, 4.1], "RPBE": [1.18, 1.18, 5.2, 7.2, 8.5], "log10_prefactor": 17.6}, {"step": "2 H* → H2*", "times": "5", "rev-vdW-DF2": [0.52, 1.32, 0.0, 2.3, 3.9], "r²SCAN+rVV10": [0.79, 1.58, -2.8, 0.0, 1.9], "optB88-vdW": [0.54, 1.36, -0.5, 1.9, 3.5], "RPBE": [0.45, 1.36, -0.5, 1.9, 3.5], "bonds_at_the_saddle": "H–H 1.08 Å", "log10_prefactor": 13.9}, {"step": "H2* → H2(g)", "times": "5", "rev-vdW-DF2": [0.05, 0.05, 11.3, 11.2, 11.1], "r²SCAN+rVV10": [0.04, 0.04, 11.4, 11.3, 11.2], "optB88-vdW": [0.06, 0.06, 11.1, 11.1, 11.0], "RPBE": [-0.02, 0.0, 12.0, 11.8, 11.6], "log10_prefactor": 11.6}]}]}, "competing_reactions": {"fastest_steps_of_each_reactant_and_ligand": {"Ni(CH2CHCH2)(Cp)*": [{"step": "Ni(CH2CHCH2)(Cp)* → Ni(Cp)* + CH2CHCH2*", "values": "as above"}, {"step": "Ni(CH2CHCH2)(Cp)* → Ni(CH2CHCH2)* + (Cp)*", "note": "Its top is the highest of several saddles.", "rev-vdW-DF2": [-1.26, 0.43, 8.6, 9.4, 10.0], "r²SCAN+rVV10": [-1.28, 0.59, 7.0, 8.1, 8.8], "optB88-vdW": [-1.2, 0.4, 9.0, 9.7, 10.2], "RPBE": [-1.2, 0.46, 8.3, 9.2, 9.8], "bonds_at_the_saddle": "Ni–C 2.10 Å", "log10_prefactor": 13.2}, {"step": "Ni(CH2CHCH2)(Cp)* → Ni(cyclo[CCHCHCHCH])(CH2CHCH2)* + H*", "note": "Its top is the highest of several saddles.", "rev-vdW-DF2": [-0.63, 0.99, 5.2, 6.7, 7.8], "r²SCAN+rVV10": [-0.89, 1.1, 3.9, 5.7, 6.9], "optB88-vdW": [-0.61, 1.02, 4.8, 6.4, 7.5], "RPBE": [-0.27, 1.18, 3.1, 5.0, 6.3], "bonds_at_the_saddle": "C–H 1.65 Å", "log10_prefactor": 15.4}, {"step": "Ni(CH2CHCH2)(Cp)* → Ni(CH2CHCH2)Cp(g)", "rev-vdW-DF2": [1.72, 1.72, 0.6, 3.6, 5.7], "r²SCAN+rVV10": [1.94, 1.94, -1.7, 1.7, 4.1], "optB88-vdW": [1.84, 1.84, -0.7, 2.6, 4.8], "RPBE": [0.45, 0.45, 13.0, 13.1, 13.1], "log10_prefactor": 18.7}], "SiH3Cl*": [{"step": "SiH3Cl* → SiH3Cl(g)", "rev-vdW-DF2": [0.29, 0.29, 12.4, 12.7, 12.9], "r²SCAN+rVV10": [0.3, 0.3, 12.3, 12.7, 12.9], "optB88-vdW": [0.36, 0.36, 11.6, 12.1, 12.4], "RPBE": [-0.15, 0.0, 13.0, 13.1, 13.1], "log10_prefactor": 15.3}, {"step": "SiH3Cl* → SiH2Cl* + H*", "values": "as above"}, {"step": "SiH3Cl* → SiH3* + Cl*", "rev-vdW-DF2": [-0.89, 0.55, 5.9, 6.9, 7.5], "r²SCAN+rVV10": [-1.07, 0.61, 5.3, 6.3, 7.1], "optB88-vdW": [-0.88, 0.62, 5.2, 6.3, 7.0], "RPBE": [-0.76, 0.76, 3.6, 5.0, 5.9], "bonds_at_the_saddle": "Si–Cl 2.26 Å", "log10_prefactor": 11.7}], "CH2CHCH2*": [{"step": "CH2CHCH2* → CH2CCH2* + H*", "rev-vdW-DF2": [0.18, 1.29, 1.3, 3.5, 5.0], "r²SCAN+rVV10": [0.05, 1.21, 2.2, 4.2, 5.6], "optB88-vdW": [0.23, 1.4, 0.1, 2.5, 4.2], "RPBE": [0.29, 1.42, 0.0, 2.4, 4.1], "bonds_at_the_saddle": "C–H 1.73 Å", "log10_prefactor": 14.8}, {"step": "CH2CHCH2* → CH2CHCH* + H*", "rev-vdW-DF2": [0.25, 1.54, -0.6, 2.0, 3.8], "r²SCAN+rVV10": [0.1, 1.57, -0.9, 1.8, 3.6], "optB88-vdW": [0.21, 1.61, -1.3, 1.4, 3.4], "RPBE": [0.17, 1.52, -0.4, 2.2, 4.0], "bonds_at_the_saddle": "C–H 1.41 Å", "log10_prefactor": 15.5}, {"step": "CH2CHCH2* → CH2CH* + CH2*", "rev-vdW-DF2": [0.81, 1.84, -5.0, -1.7, 0.7], "r²SCAN+rVV10": [0.8, 1.83, -4.9, -1.6, 0.8], "optB88-vdW": [0.77, 1.86, -5.1, -1.8, 0.6], "RPBE": [0.71, 1.95, -6.0, -2.5, 0.0], "bonds_at_the_saddle": "C–C 2.54 Å", "log10_prefactor": 14.6}], "(Cp)*": [{"step": "(Cp)* → cyclo[CCHCHCHCH]* + H*", "values": "as above"}, {"step": "(Cp)* → CHCHCHCHCH*", "rev-vdW-DF2": [0.44, 1.66, -4.8, -1.9, 0.2], "r²SCAN+rVV10": [0.29, 1.63, -4.4, -1.5, 0.5], "optB88-vdW": [0.39, 1.69, -5.1, -2.1, 0.0], "RPBE": [0.52, 1.88, -7.1, -3.8, -1.4], "bonds_at_the_saddle": "C–C 2.45 Å", "log10_prefactor": 12.8}]}, "the_precursor_alone": {"about": "One dose and purge of the precursor on the clean face at 400 °C, in rev-vdW-DF2's simulation.", "gases_given_off_less_taken_up_per_nm2": {"Ni(CH2CHCH2)Cp(g)": -6.8, "CH3CHCH2(g)": 4.4, "CH2CCH2(g)": 2.3, "CpH(g)": 2.1}, "left_on_each_nm2": {"cyclo[CCHCHCHCH]*": 3.8, "cyclo[CH(Si)CHCHCHCH]*": 0.92, "CHCHCH*": 0.14}, "one_of_its_routes": "1/3 NiSi2(s) + Ni(CH2CHCH2)Cp(g) → 2/3 Ni2Si(s) + cyclo[CCHCHCHCH]* + CH3CHCH2(g)", "steps": [{"step": "Ni(CH2CHCH2)Cp(g) → Ni(CH2CHCH2)(Cp)*", "values": "as above"}, {"step": "Ni(CH2CHCH2)(Cp)* → Ni(Cp)* + CH2CHCH2*", "values": "as above"}, {"step": "Ni(Cp)* → Ni* + (Cp)*", "values": "as above"}, {"step": "(Cp)* → cyclo[CCHCHCHCH]* + H*", "values": "as above"}, {"step": "CH2CHCH2* + H* → CH3CHCH2*", "values": "as above"}, {"step": "CH3CHCH2* → CH3CHCH2(g)", "values": "as above"}, {"step": "Ni* → Ni(s)", "values": "as above"}, {"step": "2/3 NiSi2(s) → 1/3 Ni2Si(s) + Si*", "times": "2", "reaction_energy_eV": {"rev-vdW-DF2": 0.22, "r²SCAN+rVV10": 0.38, "optB88-vdW": 0.13, "RPBE": 0.14}}, {"step": "1/2 Ni(s) + Si* → 1/2 NiSi2(s)", "times": "2", "values": "as above"}]}, "by_thermodynamics": {"about": "Each reactant's most favourable overall reaction by itself or with the film, whatever its rate, among the calculated solids and this network's gases, by rev-vdW-DF2's free energy at 300 °C.", "Ni(CH2CHCH2)Cp": {"reaction": "9 NiSi2(s) + Ni(CH2CHCH2)Cp(g) → 10 NiSi(s) + 8 SiC(s) + 5 H2(g)", "electronic energy, and free energy at 200, 300 and 400 °C with each gas at 1 bar, in eV": {"rev-vdW-DF2": [-7.08, -9.55, -9.84, -10.15], "r²SCAN+rVV10": [-6.74, -9.21, -9.51, -9.82], "optB88-vdW": [-7.92, -10.39, -10.69, -10.99], "RPBE": [-3.96, -6.43, -6.72, -7.03]}, "agreement": "The functionals agree on the sign at 300 °C, where they differ by up to 3.97 eV, or 43% of its mean size."}, "SiH3Cl": {"reaction": "SiH3Cl(g) → 3/4 Si(s) + 1/4 SiCl4(g) + 3/2 H2(g)", "electronic energy, and free energy at 200, 300 and 400 °C with each gas at 1 bar, in eV": {"rev-vdW-DF2": [-0.21, -0.53, -0.59, -0.65], "r²SCAN+rVV10": [-0.18, -0.5, -0.56, -0.62], "optB88-vdW": [-0.17, -0.5, -0.56, -0.62], "RPBE": [-0.01, -0.33, -0.39, -0.45]}, "agreement": "The functionals agree on the sign at 300 °C, where they differ by up to 0.20 eV, or 38% of its mean size."}}, "decomposition_in_the_gas": {"method": "Single points in Gaussian bases in our DFT code, on PBE0-D3(BJ) structures, for the single steps that a search with the learned potential OrbMol-v2 found likeliest. Saddles have transition-state theory's rates, and bonds that break without one a ceiling, from rejoining at every collision. The rates are for 10 Pa of the vapour in 100 Pa of N2, and are forward ones alone, so less is lost where the products rejoin. Surfaces, chains and routes of several steps aren't counted, and can be far faster. Against 5 measured rates of silanes' and aluminium alkyls' eliminations at high pressure, the rates were off by a mean factor of 18.1 in ωB97M-V, 19.8 in PBE0-D3(BJ) and 86.0 in r²SCAN-D4. As free-energy barriers, in ωB97M-V, 8 differences between them of over 0.2 eV (0.68 on average) were 29% off, and 100% had the right sign. So ωB97M-V missed our pass mark (tenfold, with differences under 50% off and 85% right in sign). No transition metal's rate was checked, nor the slowing at low pressure. These rates aren't in the simulation.", "Ni(CH2CHCH2)Cp": {"fastest_at_400_°C": "Ni(CH2CHCH2)Cp → NiHCp + CH2CCH2", "doubts": ["Some of these results are doubtful; see the notes after them."], "log10 of a ceiling on the calculated channels' forward rate per second at 200, 300 and 400 °C": {"ωB97M-V": [-7.3, -2.6, 0.7], "PBE0-D3(BJ)": [-8.6, -3.6, -0.2], "r²SCAN-D4": [-12.4, -6.8, -2.9], "ωB97M(2)": [-23.1, -15.6, -10.4], "CCSD(T)": [-15.0, -8.9, -4.7]}, "notes_on_the_results": {"doubts": ["The fastest channel, Ni(CH2CHCH2)Cp → NiHCp + CH2CCH2, needs a change of spin, so its real rate may be lower by many powers of ten.", "ωB97M-V's energy of Ni(CH2CHCH2)Cp → NiHCp + CH2CCH2 is 70 kJ/mol below CCSD(T)'s 337 (both electronic), so the main value is unsure.", "The energy of Ni(CH2CHCH2)Cp → NiHCp + CH2CCH2 by ωB97M(2) lies 97 kJ/mol outside the other functionals' 267 to 313 (all electronic). Either side may be wrong."]}}, "SiH3Cl": {"fastest_at_400_°C": "SiH3Cl → SiHCl + H2", "log10 of the calculated channels' forward rate per second at 200, 300 and 400 °C": {"ωB97M-V": [-16.1, -11.2, -7.7], "PBE0-D3(BJ)": [-14.9, -10.2, -6.9], "r²SCAN-D4": [-14.4, -9.8, -6.6], "ωB97M(2)": [-17.2, -12.1, -8.5], "CCSD(T)": [-16.5, -11.5, -8.0]}}}}, "simulated_growth": {"about": "Simulated every 25 °C. Growth is the metal's atoms a nm² in the last cycle, and counts from 0.15. It's unlimited, as in chemical vapour deposition, if it's over 30 or if a dose of the precursor by itself still deposits over a quarter as much after 200 to 1,900 s of it, on the shared steps, which lack any traps or routes that this cycle's add. That deposit may then still be changing, by tenfold or more. What one reactant deposits otherwise is named at about that share, and etching is a net loss of the metal. Such rates assume an endless supply of gas. Self-limited growth needn't be saturated, since the cycle may clear the residues that stop a reactant by itself. A window is where growth is self-limited, the metal's share of the deposit is within 9 at.% of the film's, the precursor doesn't go on depositing with its residues, and no foreign solid is named. One is named only if it's favoured at the end of every dose (in unlimited growth, of the precursor's), among the elements and the incomplete set of compounds, nearly all binary, that were calculated. The face also has to hold over one atom a nm² of each of its foreign elements, even if only in whole ligands, so a solid may be favoured within a window too. Of several, the one that gains most for each of its atoms is named, though another may be more stable. All four functionals put every checked deposition from a halide, a carbonyl or RuO4 too far uphill, by about half of its enthalpy's mean size, so a lack of growth, or etching, may be false even where they agree.", "doubt": "Any metal from the precursor by itself grows at this compound face's rates, though it would soon cover the face, so such growth may be false. The precursor's carbon has no sink in the model's main runs, so any that stays shuts the face, and limits the growth by assumption. A lack of deposition by the precursor alone, or a window's upper end, is therefore no sign that it's stable. In the other limit, if its carbon can also become graphite with no barrier, which may be too easy, the precursor alone first goes on depositing at 550 °C in rev-vdW-DF2. Only bare C atoms and chains become graphite, so any other fragments can jam the face, and delay that by over 100 K. In rev-vdW-DF2 at 325 °C a dose converts or removes nearly all of the main solid in the one layer within reach, so with a deeper reach it might go on. Near or below the simulated amounts of Cl*, DFT's layers rebuild the face or react, so their saturation is unsure, and a real face may go on reacting. Whether rev-vdW-DF2 has a window rests on which adsorbates are assumed to crowd each other.", "rev-vdW-DF2": {"outcomes": {"50 to 150 °C": "no growth of NiSi2", "175 to 275 °C": "no growth of NiSi2, with solid C favoured", "300 °C": "self-limited growth, off the film's composition, with solid C favoured", "325 °C": "self-limited growth; a dose converts or removes nearly all of the main solid within reach, so the amounts may depend on that assumed depth", "350 to 400 °C": "self-limited growth", "425 to 450 °C": "self-limited growth, with solid SiC favoured", "475 to 600 °C": "self-limited growth, with solid C favoured", "625 °C": "self-limited growth, with solid C favoured; a dose converts or removes nearly all of the main solid within reach, so the amounts may depend on that assumed depth", "650 °C": "self-limited growth; a dose converts or removes nearly all of the main solid within reach, so the amounts may depend on that assumed depth"}, "°C": [100, 150, 200, 250, 300, 350, 400], "Ni in a cycle": [0.0091, 0, 0.008, 0.044, 0.23, 7.6, 7.9], "Si in a cycle": [0.0056, 0, 0, 0.022, 0.11, 15, 16], "Ni from the precursor alone, with no sink for its carbon": [0, 0.019, 0, 0, 0, 0, 0], "Ni from the precursor alone, if its residues can form solids, and its carbon graphite, with no barrier": [0, 0.019, 0, 0, 0, 0, 0], "still_changing_in_the_last_cycle": "125 and 450 to 475 °C", "earlier_cycles_that_did_grow_where_the_last_doesn't,_if_ten_or_more": {"50 °C": 14, "75 °C": 11, "125 °C": 13, "200 °C": 10, "225 °C": 12, "250 °C": 10}, "C left in broken ligands by its first dose": [9.6, 5.9, 20, 34, 30, 26, 24], "at_275_°C_where_the_cycles_give_no_growth": {"left_on_each_nm2": {"Cl*": 7.8, "cyclo[CCHCHCHCH]*": 2.3, "Ni*": 1.8, "Ni(cyclo[CCHCHCHCH])*": 1.1}, "most_limiting_step": "SiH3Cl* → SiH2Cl* + H*, in the dose and purge of SiH3Cl. Its barrier on the bare face is 0.52 eV. Made ten times faster both ways, it raises the growth a few cycles later from 0.1 to 1.5, the most of 13 tried that pile up no residue. Over the last 20 of 200 more cycles the mean growth is 1.5 with that haste, and 0.12 without."}}, "r²SCAN+rVV10": {"outcomes": {"50 °C": "no growth of NiSi2", "100 to 250 °C": "no growth of NiSi2", "275 to 350 °C": "no growth of NiSi2, with solid C favoured", "375 to 400 °C": "self-limited growth, off the film's composition, with solid C favoured", "425 to 475 °C": "self-limited growth", "500 °C": "self-limited growth, with solid SiC favoured", "525 to 650 °C": "self-limited growth, with solid C favoured"}, "°C": [100, 150, 200, 250, 300, 350, 400], "Ni in a cycle": [0, 0, 0, 0.0057, 0.022, 0.12, 0.69], "Si in a cycle": [0, 0, 0, 0, 0.011, 0.057, 0.33], "Ni from the precursor alone, with no sink for its carbon": [0.013, 0, 0, 0, 0, 0, 0], "Ni from the precursor alone, if its residues can form solids, and its carbon graphite, with no barrier": [0.013, 0, 0, 0, 0, 0, 0], "still_changing_in_the_last_cycle": "75 to 100, 250 and 500 to 550 °C", "earlier_cycles_that_did_grow_where_the_last_doesn't,_if_ten_or_more": {"100 °C": 10, "125 °C": 12, "300 °C": 24, "325 °C": 15, "350 °C": 10}, "C left in broken ligands by its first dose": [9.7, 14, 30, 32, 30, 28, 26], "at_50_°C_where_the_cycles_give_no_growth": {"left_on_each_nm2": {"(Cp)*": 3.8, "SiCH2CHCH2*": 3.0, "SiClCH2CHCH2*": 0.098, "cyclo[CH(Si)CHCHCHCH]*": 0.063}, "most_limiting_step": "The face is still slowly filling with C, of which the doses remove less than they bring."}}, "optB88-vdW": {"outcomes": {"50 to 125 °C": "no growth of NiSi2", "150 to 275 °C": "no growth of NiSi2, with solid C favoured", "300 °C": "self-limited growth, off the film's composition, with solid C favoured", "325 to 375 °C": "self-limited growth", "400 to 525 °C": "self-limited growth, with solid SiC favoured", "550 to 625 °C": "self-limited growth, with solid C favoured", "650 °C": "self-limited growth; a dose converts or removes nearly all of the main solid within reach, so the amounts may depend on that assumed depth"}, "°C": [100, 150, 200, 250, 300, 350, 400], "Ni in a cycle": [0.0089, 0.018, 0.0093, 0.06, 0.31, 7.5, 7.2], "Si in a cycle": [0.01, 0, 0, 0.028, 0.15, 15, 14], "Ni from the precursor alone, with no sink for its carbon": [0.006, 0.017, 0.0057, 0, 0, 0.0055, 0.0097], "Ni from the precursor alone, if its residues can form solids, and its carbon graphite, with no barrier": [0.006, 0.017, 0.0057, 0, 0, 0.0055, 0.0097], "still_changing_in_the_last_cycle": "100 and 450 to 475 °C", "earlier_cycles_that_did_grow_where_the_last_doesn't,_if_ten_or_more": {"50 °C": 10, "175 °C": 18, "200 °C": 12}, "C left in broken ligands by its first dose": [9.7, 8.8, 4.6, 24, 34, 31, 28], "at_275_°C_where_the_cycles_give_no_growth": {"left_on_each_nm2": {"Cl*": 7.8, "Ni*": 3.0, "Ni(cyclo[CCHCHCHCH])*": 2.6, "cyclo[CCHCHCHCH]*": 0.66}, "most_limiting_step": "SiH3Cl* → SiH2Cl* + H*, in the dose and purge of SiH3Cl. Its barrier on the bare face is 0.57 eV. Made ten times faster both ways, it raises the growth a few cycles later from 0.14 to 1.7, the most of 13 tried that pile up no residue. Over the last 20 of 200 more cycles the mean growth is 1.9 with that haste, and 0.17 without."}}, "RPBE": {"outcomes": {"50 to 125 °C": "no growth of NiSi2", "150 to 475 °C": "no growth of NiSi2, with solid C favoured", "500 to 650 °C": "self-limited growth, off the film's composition, with solid C favoured"}, "°C": [100, 150, 200, 250, 300, 350, 400], "Ni in a cycle": [0, 0, 0.0066, 0.0053, 0, 0.0066, 0.014], "Si in a cycle": [0, 0, 0, 0, 0, 0, 0.0083], "Ni from the precursor alone, with no sink for its carbon": [-0.012, -0.014, -0.011, 0.0073, 0, 0, 0], "Ni from the precursor alone, if its residues can form solids, and its carbon graphite, with no barrier": [-0.012, -0.014, -0.011, 0.0073, 0, 0, 0], "still_changing_in_the_last_cycle": "150, 400 to 425 and 475 °C", "C left in broken ligands by its first dose": [2.8, 2.3, 0.52, 2.4, 5.5, 7.0, 7.5], "at_400_°C_where_the_cycles_give_no_growth": {"left_on_each_nm2": {"Ni(cyclo[CCHCHCHCH])*": 1.6, "cyclo[CCHCHCHCH]*": 1.0, "Si*": 0.95, "CHCHCH*": 0.34}, "most_limiting_step": "SiH3Cl* → SiH2Cl* + H*, in the dose and purge of SiH3Cl. Its barrier on the bare face is 0.62 eV. Made ten times faster both ways, it raises the growth a few cycles later from 0.014 to 0.2, the most of 16 tried that pile up no residue. Over the last 20 of 200 more cycles the mean growth is 0.25 with that haste, and 0.043 without."}}, "rev-vdW-DF2, if every adsorbate crowds every other": {"50 to 175 °C": "no growth of NiSi2", "200 to 250 °C": "self-limited growth, off the film's composition", "275 °C": "self-limited growth, off the film's composition; a dose converts or removes nearly all of the main solid within reach, so the amounts may depend on that assumed depth", "300 to 500 °C": "no growth of NiSi2, with solid C favoured", "525 °C": "self-limited growth, off the film's composition, with solid C favoured", "550 °C": "unlimited growth, off the film's composition, with solid C favoured; the precursor by itself deposits more if its residues can form Ni3C (which is unstable to its elements at 300 °C, and so stands for an impure film)", "575 to 600 °C": "self-limited growth, with solid C favoured", "625 to 650 °C": "self-limited growth"}, "rev-vdW-DF2, if a metal atom can join or leave the film with one halogen, as at a kink": {"50 to 150 °C": "no growth of NiSi2", "175 to 275 °C": "no growth of NiSi2, with solid C favoured", "300 °C": "self-limited growth, off the film's composition, with solid C favoured", "325 °C": "self-limited growth; a dose converts or removes nearly all of the main solid within reach, so the amounts may depend on that assumed depth", "350 to 400 °C": "self-limited growth", "425 to 450 °C": "self-limited growth, with solid SiC favoured", "475 to 600 °C": "self-limited growth, with solid C favoured", "625 °C": "self-limited growth, with solid C favoured; a dose converts or removes nearly all of the main solid within reach, so the amounts may depend on that assumed depth", "650 °C": "self-limited growth; a dose converts or removes nearly all of the main solid within reach, so the amounts may depend on that assumed depth"}}, "one_simulated_cycle": {"about": "Cycle 100 of rev-vdW-DF2's simulation at 375 °C, on each nm². Only the largest amounts are given.", "doses": [{"dose": "Ni(CH2CHCH2)Cp", "gases_given_off_less_taken_up": {"Ni(CH2CHCH2)Cp(g)": -7.7, "CH3CHCH2(g)": 5.1, "CH2CCH2(g)": 2.4, "CpH(g)": 1.4}, "left_after_its_purge": {"cyclo[CCHCHCHCH]*": 3.8, "cyclo[CH(Si)CHCHCHCH]*": 2.6, "Si*": 0.68, "CHCHCH*": 0.12, "CHCHC*": 0.054}, "change_in_solids": {"NiSi2(s)": 4.6, "NiSi(s)": 3.1}}, {"dose": "SiH3Cl", "gases_given_off_less_taken_up": {"H2(g)": 32, "SiH3Cl(g)": -26, "SiCl2(g)": 11, "CpH(g)": 6.4, "HCl(g)": 4.4, "CH3CHCH2(g)": 0.15}, "left_after_its_purge": {"Si*": 16, "CHCHC*": 0.054}, "change_in_solids": {"NiSi2(s)": 3.1, "NiSi(s)": -3.1}}]}, "simulated_window_up_to_400_°C": {"rev-vdW-DF2": "325 to 400 °C", "optB88-vdW": "325 to 375 °C", "RPBE": "none", "rev-vdW-DF2, if every adsorbate crowds every other": "none", "rev-vdW-DF2, if a metal atom can join or leave the film with one halogen, as at a kink": "325 to 400 °C", "what the precursor's own deposition leaves of each window if its carbon can also become graphite with no barrier": {"rev-vdW-DF2": "325 to 400 °C", "optB88-vdW": "325 to 375 °C"}, "caveat": "Within rev-vdW-DF2's window, a long dose of the precursor by itself favours solid C. It might go on decomposing on that solid, which the model can't show, so a real window may end far lower.", "solids_within_a_cycle": "At 375 °C rev-vdW-DF2 favours solid C after Ni(CH2CHCH2)Cp, by 1.13 eV an atom. The model keeps such atoms on top, for another dose to remove, so a real film may be less pure, or that solid.", "self-limited growth, without the window's other conditions": {"rev-vdW-DF2": "300 to 400 °C", "optB88-vdW": "300 to 400 °C", "RPBE": "none"}}}